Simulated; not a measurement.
{"material": "V₃Ir on AlGaN₂(0001)", "family": "contacts to nitride semiconductors", "design": {"semiconductor": "AlGaN2", "face": "(0001)", "contact": "V3Ir"}, "name": "V₃Ir on AlGaN₂(0001)", "semiconductor": "AlGaN2", "semiconductor_face": "(0001)", "contact": "V3Ir", "contact_structure": "relaxed from COD 1523683", "contact_space_group": "Pm-3n", "spin": "none, so any magnetic order is left out", "terminating_element": null, "segregated_element": null, "method": "Periodic cells of alternating semiconductor and contact, each with two interfaces and its own orientation of the contact, which takes the strain. The learned potential PET-MAD chose each cell's endings and arrangement. Our DFT code then relaxed all but the semiconductor's middle in r²SCAN (PAW, 480 eV). A barrier joins r²SCAN's Fermi level to the bulk's HSE06 band edges through the electrostatic potential in that middle, with spin–orbit coupling in the valence edge. It is the named face's, and the interface energy is the mean of that face's and the opposite one's. The interface energy is against the bulk semiconductor and the strained contact, whose strain energy is the learned potential's, at the chemical potentials given, which are in the middle of any range that is left free, and against the pure element for any added atoms. That with no reservoir has each cell at the potentials that favour it least, of those that the two crystals allow with the difference between the two mixed elements held as given. A relaxation has settled once its forces are under 0.12 eV/Å and the next step promises under 0.03 eV, or once they are under 0.35 eV/Å and two steps have gained under 0.03 eV.", "check_against_measurements": {"summary": "This method failed its comparison with measurements on such contacts. Against published electron barriers of 13 contacts on GaN and AlN, it was 1.16 eV off (root mean square), though studies of n-type and p-type layers differ by more than that among themselves. Within one study, the difference between two contacts was 1.00 eV off, which is worse than the 0.42 eV of predicting none. AlGaN₂, BN, most compounds and interface energies are unchecked. That comparison came before the search was made to favour stoichiometric faces, and a rerun of most of its cases was still worse than predicting none. The calculated gaps of GaN and AlN are 3.15 and 5.61 eV, against a measured 3.43 (Liu et al., MRS Proceedings) and 6.02 (Physical Review B 82, 075208, 2010). So these values are this method's, and aren't known to be a real contact's.", "properties": {}}, "notes": ["across this face the ordered alloy is a stack of pure planes, and each face is tried with only three of its four endings, so which parent compound's layer the contact meets, and a surplus of up to a plane, needn't be a preference", "on this polar face the barrier is rough, as the potential's slope in the semiconductor's middle is followed in a straight line to the face", "every interface is clean and at 0 K; the search lets the outer 3 to 4 Å of each crystal mix, which for a reactive metal can take up most or all of the contact, as that may be only 11 Å thick", "the search is short and can miss the lowest arrangement, and the barriers have no image lowering or band bending", "the k-mesh is shifted to leave out the zone's centre, so states at a band's very edge aren't sampled; a negative barrier means that the Fermi level lies in the band, and its size is rough", "VASP supplied the band edges' small steps from the k-mesh to the true extrema, and the spin–orbit shift", "the two mixed elements' chemical potentials differ as the energies of formation of AlN and GaN do, or as nearly as the contact allows", "in choosing the cells, any more or less N than a stoichiometric face has was priced at whichever end of the semiconductor's range of chemical potentials favours it least", "AlGaN₂ is an ordered crystal, which stands for the alloy with equal parts", "the search could add or remove outer atoms, so the element that meets the contact needn't be the one that usually ends this face"], "caution": "Some of these results are doubtful; see the notes after them.", "electron_barrier_eV": 0.73, "hole_barrier_eV": 3.45, "hse06_band_gap_eV": 4.18, "interface_energy_J_per_m2": 1.26, "interface_energy_with_no_reservoir_J_per_m2": 2.17, "values_are": "means over the cells", "cells_without_a_result": 0, "barrier_standard_error_eV": 0.19, "barrier_standard_error_is": "from the 0.27 eV by which such a contact's cells usually scatter", "chemical_potentials_against_the_elements_eV": {"Al": -2.6, "Ga": -0.65, "N": -0.65, "V": -0.38, "Ir": -1.13}, "cells": [{"contact_face": "(111)", "contact_strains_percent": [-6.5, -6.5], "area_angstrom2": 34.3, "formula": "Al16Ga16Ir8N36V27", "electron_barrier_eV": 0.8, "hole_barrier_eV": 3.39, "interface_energy_J_per_m2": 1.15, "rough_electron_barrier_at_the_opposite_face_eV": 2.03, "k_mesh": [6, 6, 1], "largest_force_eV_per_angstrom": 0.073, "relaxation_settled": true, "thickest_mixed_layer_angstrom": 0.5, "contact_atoms": 35, "contact_atoms_over_3.6_angstrom_from_the_semiconductors": 17, "structure_from_the_learned_potential": {"lattice_angstrom": [[6.291, 0.0, 0.0], [-3.145, 5.448, 0.0], [0.023, 1.73, 34.682]], "species": ["Ir", "V", "V", "V", "Ir", "N", "V", "V", "V", "Ir", "N", "N", "N", "Ga", "Ga", "Ga", "Ga", "N", "N", "N", "N", "Al", "Al", "Al", "Al", "N", "N", "N", "N", "Ga", "Ga", "Ga", "Ga", "N", "N", "N", "N", "Al", "Al", "Al", "Al", "N", "N", "N", "N", "Ga", "Ga", "Ga", "Ga", "N", "N", "N", "N", "Al", "Al", "Al", "Al", "N", "N", "N", "N", "Ga", "Ga", "Ga", "Ga", "N", "N", "N", "N", "Al", "Al", "Al", "Al", "N", "N", "N", "N", "V", "V", "V", "V", "V", "V", "Ir", "V", "V", "V", "Ir", "V", "V", "V", "Ir", "V", "V", "V", "Ir", "V", "V", "V", "Ir", "V", "V", "V"], "cartesian_positions_angstrom": [[-1.56, 4.651, -14.735], [0.855, 1.512, -14.145], [3.036, 2.87, -14.084], [0.734, 4.057, -14.039], [4.675, 0.93, -13.559], [3.302, 3.507, -12.367], [2.658, 0.316, -12.286], [-1.098, 3.031, -12.281], [-3.01, 5.309, -12.201], [1.555, 2.624, -11.804], [3.098, 0.013, -10.464], [-1.515, 2.731, -10.404], [3.112, 5.425, -10.344], [1.508, 4.434, -9.91], [3.113, 1.882, -9.88], [0.101, 1.853, -9.862], [-1.581, 4.528, -9.745], [1.553, 4.522, -7.926], [3.144, 1.826, -7.914], [0.023, 1.819, -7.899], [-1.572, 4.54, -7.844], [3.128, 5.446, -7.329], [4.728, 2.714, -7.315], [3.15, 0.007, -7.316], [1.577, 2.725, -7.298], [-0.01, 0.0, -5.44], [-1.572, 2.718, -5.432], [3.148, 0.006, -5.433], [1.574, 2.725, -5.421], [1.57, 4.542, -4.752], [3.147, 1.817, -4.751], [-1.576, 4.542, -4.766], [0.0, 1.813, -4.755], [1.573, 4.54, -2.798], [3.145, 1.816, -2.798], [-1.573, 4.54, -2.798], [0.0, 1.816, -2.798], [0.0, 0.0, -2.226], [-1.573, 2.724, -2.226], [3.145, 0.0, -2.226], [1.573, 2.724, -2.226], [0.0, 0.0, -0.334], [-1.573, 2.724, -0.334], [3.145, 0.0, -0.334], [1.573, 2.724, -0.334], [1.573, 4.54, 0.334], [3.145, 1.816, 0.334], [-1.573, 4.54, 0.334], [0.0, 1.816, 0.334], [1.573, 4.54, 2.3], [3.145, 1.816, 2.3], [-1.573, 4.54, 2.3], [0.0, 1.816, 2.3], [0.0, 0.0, 2.872], [-1.573, 2.724, 2.872], [3.145, 0.0, 2.872], [1.573, 2.724, 2.872], [-0.002, -0.018, 4.775], [-1.574, 2.725, 4.798], [3.161, 0.009, 4.775], [1.556, 2.735, 4.775], [1.572, 4.541, 5.448], [3.118, 1.824, 5.401], [-1.554, 4.56, 5.402], [0.006, 1.791, 5.402], [1.572, 4.54, 7.453], [-1.513, 4.568, 7.388], [-0.008, 1.749, 7.389], [3.09, 1.855, 7.388], [-1.574, 2.724, 7.771], [1.489, 2.727, 8.005], [3.188, 0.07, 8.005], [3.184, 5.374, 8.008], [-1.578, 2.726, 9.61], [1.256, 2.6, 9.933], [-2.885, 5.236, 9.937], [3.192, 0.335, 9.936], [3.056, 2.217, 10.39], [-0.311, 1.545, 10.388], [-1.181, 4.412, 10.391], [0.852, 3.2, 11.78], [3.08, 4.596, 11.778], [3.91, 0.383, 11.785], [4.711, 2.729, 12.521], [0.02, 0.941, 13.235], [-0.832, 5.005, 13.236], [2.369, 2.235, 13.238], [1.566, 4.543, 14.001], [3.928, 4.088, 14.699], [3.929, 1.366, 14.701], [-0.008, 2.728, 14.693], [1.566, 0.911, 15.456], [2.346, 3.189, 16.182], [5.498, 0.45, 16.175], [0.001, 4.547, 16.184], [4.717, 2.728, 16.882], [0.786, 2.256, 17.658], [-2.345, 5.018, 17.685], [3.11, 0.914, 17.67], [1.561, 4.548, 18.355], [5.503, 1.355, 19.057], [-0.8, 4.097, 19.094], [3.147, 2.716, 19.033]]}, "structure_relaxed_in_r2scan": {"lattice_angstrom": [[6.291, 0.0, 0.0], [-3.145, 5.448, 0.0], [0.018, 1.741, 34.695]], "species": ["Ir", "V", "V", "V", "Ir", "N", "V", "V", "V", "Ir", "N", "N", "N", "Ga", "Ga", "Ga", "Ga", "N", "N", "N", "N", "Al", "Al", "Al", "Al", "N", "N", "N", "N", "Ga", "Ga", "Ga", "Ga", "N", "N", "N", "N", "Al", "Al", "Al", "Al", "N", "N", "N", "N", "Ga", "Ga", "Ga", "Ga", "N", "N", "N", "N", "Al", "Al", "Al", "Al", "N", "N", "N", "N", "Ga", "Ga", "Ga", "Ga", "N", "N", "N", "N", "Al", "Al", "Al", "Al", "N", "N", "N", "N", "V", "V", "V", "V", "V", "V", "Ir", "V", "V", "V", "Ir", "V", "V", "V", "Ir", "V", "V", "V", "Ir", "V", "V", "V", "Ir", "V", "V", "V"], "cartesian_positions_angstrom": [[-1.574, 4.637, -14.738], [0.875, 1.486, -14.131], [3.052, 2.88, -14.061], [0.717, 4.046, -14.086], [4.679, 0.917, -13.534], [3.299, 3.469, -12.31], [2.679, 0.29, -12.286], [-1.111, 3.077, -12.274], [-3.001, 5.284, -12.216], [1.537, 2.598, -11.78], [3.11, 0.025, -10.451], [-1.518, 2.746, -10.378], [3.107, 5.425, -10.338], [1.516, 4.42, -9.915], [3.111, 1.9, -9.886], [0.083, 1.846, -9.874], [-1.58, 4.546, -9.749], [1.555, 4.523, -7.91], [3.142, 1.826, -7.901], [0.023, 1.82, -7.883], [-1.572, 4.545, -7.826], [3.129, 5.449, -7.33], [4.729, 2.717, -7.321], [3.151, 0.008, -7.318], [1.576, 2.725, -7.301], [-0.008, 0.0, -5.427], [-1.57, 2.72, -5.422], [3.149, 0.005, -5.42], [1.576, 2.725, -5.41], [1.571, 4.542, -4.759], [3.149, 1.818, -4.759], [-1.575, 4.541, -4.774], [0.001, 1.814, -4.763], [1.573, 4.54, -2.798], [3.145, 1.816, -2.798], [-1.573, 4.54, -2.798], [0.0, 1.816, -2.798], [0.0, 0.0, -2.226], [-1.573, 2.724, -2.226], [3.145, 0.0, -2.226], [1.573, 2.724, -2.226], [0.0, 0.0, -0.334], [-1.573, 2.724, -0.334], [3.145, 0.0, -0.334], [1.573, 2.724, -0.334], [1.573, 4.54, 0.334], [3.145, 1.816, 0.334], [-1.573, 4.54, 0.334], [0.0, 1.816, 0.334], [1.573, 4.54, 2.3], [3.145, 1.816, 2.3], [-1.573, 4.54, 2.3], [0.0, 1.816, 2.3], [0.0, 0.0, 2.872], [-1.573, 2.724, 2.872], [3.145, 0.0, 2.872], [1.573, 2.724, 2.872], [-0.002, -0.02, 4.766], [-1.574, 2.724, 4.79], [3.162, 0.009, 4.766], [1.555, 2.735, 4.766], [1.572, 4.54, 5.459], [3.115, 1.822, 5.413], [-1.553, 4.562, 5.413], [0.008, 1.788, 5.413], [1.571, 4.54, 7.448], [-1.514, 4.57, 7.376], [-0.006, 1.749, 7.376], [3.087, 1.853, 7.377], [-1.575, 2.724, 7.765], [1.488, 2.726, 8.023], [3.186, 0.07, 8.022], [3.183, 5.376, 8.022], [-1.576, 2.724, 9.58], [1.268, 2.602, 9.942], [-2.891, 5.248, 9.94], [3.189, 0.321, 9.94], [3.071, 2.23, 10.405], [-0.327, 1.546, 10.405], [-1.182, 4.397, 10.407], [0.827, 3.207, 11.804], [3.095, 4.563, 11.803], [3.933, 0.401, 11.802], [4.714, 2.723, 12.576], [0.053, 0.947, 13.27], [-0.852, 5.027, 13.26], [2.359, 2.203, 13.27], [1.569, 4.54, 14.013], [3.916, 4.077, 14.741], [3.944, 1.359, 14.746], [-0.01, 2.744, 14.742], [1.565, 0.909, 15.499], [2.351, 3.194, 16.198], [5.488, 0.449, 16.202], [0.011, 4.542, 16.197], [4.715, 2.727, 16.936], [0.795, 2.26, 17.696], [-2.366, 5.016, 17.711], [3.104, 0.909, 17.704], [1.565, 4.542, 18.374], [5.5, 1.358, 19.112], [-0.806, 4.09, 19.132], [3.145, 2.712, 19.098]]}}, {"contact_face": "(111)", "contact_strains_percent": [-6.5, -6.5], "area_angstrom2": 34.3, "formula": "Al16Ga16Ir9N36V31", "electron_barrier_eV": 0.67, "hole_barrier_eV": 3.52, "interface_energy_J_per_m2": 1.37, "rough_electron_barrier_at_the_opposite_face_eV": 1.65, "k_mesh": [6, 6, 1], "largest_force_eV_per_angstrom": 0.089, "relaxation_settled": true, "thickest_mixed_layer_angstrom": 0.3, "contact_atoms": 40, "contact_atoms_over_3.6_angstrom_from_the_semiconductors": 20, "structure_from_the_learned_potential": {"lattice_angstrom": [[6.291, 0.0, 0.0], [-3.145, 5.448, 0.0], [-2.554, 2.136, 36.345]], "species": ["V", "V", "V", "Ir", "V", "V", "V", "Ir", "N", "V", "V", "V", "N", "N", "N", "N", "Ga", "Ga", "Ga", "Ga", "N", "N", "N", "N", "Al", "Al", "Al", "Al", "N", "N", "N", "N", "Ga", "Ga", "Ga", "Ga", "N", "N", "N", "N", "Al", "Al", "Al", "Al", "N", "N", "N", "N", "Ga", "Ga", "Ga", "Ga", "N", "N", "N", "N", "Al", "Al", "Al", "Al", "N", "N", "N", "N", "Ga", "Ga", "Ga", "Ga", "N", "Al", "Al", "N", "N", "N", "Al", "Al", "N", "N", "V", "V", "N", "V", "V", "Ir", "V", "V", "V", "Ir", "V", "V", "V", "Ir", "V", "V", "V", "Ir", "V", "V", "V", "Ir", "V", "V", "V", "Ir", "V", "V", "V", "Ir"], "cartesian_positions_angstrom": [[5.513, 1.333, -15.28], [2.395, 4.125, -15.28], [1.532, 0.024, -15.268], [3.143, 1.83, -14.446], [0.814, 4.996, -13.892], [0.762, 2.267, -13.894], [-1.567, 3.669, -13.886], [0.003, 0.011, -12.871], [0.012, 3.647, -12.674], [4.847, 2.059, -12.352], [2.07, 3.192, -12.342], [2.509, 0.22, -12.339], [3.146, 5.443, -10.612], [4.726, 2.649, -10.494], [1.631, 2.767, -10.488], [3.079, 0.027, -10.484], [0.069, 1.8, -9.875], [-1.619, 4.482, -9.872], [1.549, 4.606, -9.867], [3.146, 1.816, -9.776], [0.018, 1.811, -7.92], [-1.585, 4.525, -7.919], [1.567, 4.556, -7.918], [3.145, 1.815, -7.861], [3.146, 5.447, -7.314], [-1.561, 2.716, -7.311], [-0.012, 5.44, -7.31], [1.572, 2.737, -7.31], [-0.001, 0.001, -5.434], [-1.568, 2.723, -5.431], [3.14, -0.004, -5.431], [1.57, 2.73, -5.431], [1.571, 4.544, -4.752], [3.145, 1.817, -4.758], [-1.575, 4.538, -4.751], [0.002, 1.816, -4.751], [1.573, 4.54, -2.798], [3.145, 1.816, -2.798], [-1.573, 4.54, -2.798], [0.0, 1.816, -2.798], [0.0, 0.0, -2.226], [-1.573, 2.724, -2.226], [3.145, 0.0, -2.226], [1.573, 2.724, -2.226], [0.0, 0.0, -0.334], [-1.573, 2.724, -0.334], [3.145, 0.0, -0.334], [1.573, 2.724, -0.334], [1.573, 4.54, 0.334], [3.145, 1.816, 0.334], [-1.573, 4.54, 0.334], [0.0, 1.816, 0.334], [1.573, 4.54, 2.3], [3.145, 1.816, 2.3], [-1.573, 4.54, 2.3], [0.0, 1.816, 2.3], [0.0, 0.0, 2.872], [-1.573, 2.724, 2.872], [3.145, 0.0, 2.872], [1.573, 2.724, 2.872], [0.007, -0.014, 4.77], [-1.586, 2.73, 4.791], [3.136, 0.01, 4.801], [1.583, 2.727, 4.783], [1.571, 4.548, 5.407], [3.144, 1.822, 5.438], [-1.574, 4.54, 5.434], [-0.001, 1.808, 5.362], [0.011, 1.784, 7.293], [1.507, 2.729, 7.918], [-3.144, 5.466, 7.942], [1.572, 4.553, 7.38], [3.156, 1.83, 7.555], [-1.558, 4.518, 7.492], [-1.478, 2.683, 7.991], [0.022, 5.427, 8.018], [-1.348, 2.563, 9.895], [0.046, 5.418, 9.972], [2.96, 2.036, 10.025], [-1.875, 4.585, 10.34], [2.512, 4.001, 10.232], [0.609, 3.507, 10.37], [5.128, 0.415, 10.425], [0.85, 1.326, 11.718], [-1.373, 2.505, 11.919], [3.149, 0.495, 12.04], [2.684, 3.465, 12.19], [0.47, 3.82, 13.134], [5.362, 0.413, 13.576], [-1.896, 4.56, 13.593], [1.463, 1.651, 14.008], [3.788, 2.171, 14.367], [-0.224, 2.609, 15.312], [2.185, 3.998, 15.171], [-0.178, 5.303, 15.169], [0.577, 0.32, 15.981], [2.204, 2.155, 16.675], [-1.785, 3.486, 16.634], [4.502, 0.79, 16.652], [0.595, 3.966, 17.399], [2.945, 4.415, 18.148], [2.162, 0.329, 18.133], [-0.201, 1.69, 18.145], [3.738, 2.147, 18.866], [-0.947, 3.974, 19.605], [1.37, 5.292, 19.62], [1.352, 2.626, 19.618], [0.592, 0.332, 20.296]]}, "structure_relaxed_in_r2scan": {"lattice_angstrom": [[6.291, 0.0, 0.0], [-3.145, 5.448, 0.0], [-2.593, 2.159, 36.415]], "species": ["V", "V", "V", "Ir", "V", "V", "V", "Ir", "N", "V", "V", "V", "N", "N", "N", "N", "Ga", "Ga", "Ga", "Ga", "N", "N", "N", "N", "Al", "Al", "Al", "Al", "N", "N", "N", "N", "Ga", "Ga", "Ga", "Ga", "N", "N", "N", "N", "Al", "Al", "Al", "Al", "N", "N", "N", "N", "Ga", "Ga", "Ga", "Ga", "N", "N", "N", "N", "Al", "Al", "Al", "Al", "N", "N", "N", "N", "Ga", "Ga", "Ga", "Ga", "N", "Al", "Al", "N", "N", "N", "Al", "Al", "N", "N", "V", "V", "N", "V", "V", "Ir", "V", "V", "V", "Ir", "V", "V", "V", "Ir", "V", "V", "V", "Ir", "V", "V", "V", "Ir", "V", "V", "V", "Ir", "V", "V", "V", "Ir"], "cartesian_positions_angstrom": [[5.511, 1.311, -15.301], [2.4, 4.123, -15.303], [1.528, 0.023, -15.292], [3.147, 1.818, -14.508], [0.817, 4.978, -13.883], [0.761, 2.253, -13.881], [-1.568, 3.664, -13.879], [0.001, 0.002, -12.87], [0.005, 3.632, -12.681], [4.848, 2.023, -12.361], [2.105, 3.195, -12.355], [2.479, 0.233, -12.36], [3.143, 5.449, -10.577], [4.728, 2.649, -10.48], [1.628, 2.776, -10.475], [3.072, 0.028, -10.478], [0.071, 1.807, -9.877], [-1.621, 4.482, -9.877], [1.543, 4.612, -9.874], [3.143, 1.818, -9.791], [0.015, 1.814, -7.9], [-1.586, 4.528, -7.9], [1.566, 4.558, -7.898], [3.144, 1.817, -7.845], [3.144, 5.449, -7.319], [-1.564, 2.718, -7.316], [-0.014, 5.444, -7.316], [1.572, 2.738, -7.316], [-0.001, 0.001, -5.423], [-1.568, 2.722, -5.42], [3.14, -0.003, -5.42], [1.571, 2.731, -5.42], [1.57, 4.544, -4.762], [3.144, 1.817, -4.768], [-1.576, 4.538, -4.761], [0.003, 1.816, -4.762], [1.573, 4.54, -2.798], [3.145, 1.816, -2.798], [-1.573, 4.54, -2.798], [0.0, 1.816, -2.798], [0.0, 0.0, -2.226], [-1.573, 2.724, -2.226], [3.145, 0.0, -2.226], [1.573, 2.724, -2.226], [0.0, 0.0, -0.334], [-1.573, 2.724, -0.334], [3.145, 0.0, -0.334], [1.573, 2.724, -0.334], [1.573, 4.54, 0.334], [3.145, 1.816, 0.334], [-1.573, 4.54, 0.334], [0.0, 1.816, 0.334], [1.573, 4.54, 2.3], [3.145, 1.816, 2.3], [-1.573, 4.54, 2.3], [0.0, 1.816, 2.3], [0.0, 0.0, 2.872], [-1.573, 2.724, 2.872], [3.145, 0.0, 2.872], [1.573, 2.724, 2.872], [0.012, -0.014, 4.758], [-1.581, 2.726, 4.774], [3.142, 0.01, 4.786], [1.591, 2.725, 4.768], [1.577, 4.545, 5.415], [3.151, 1.821, 5.461], [-1.569, 4.536, 5.446], [0.006, 1.809, 5.374], [0.022, 1.795, 7.29], [1.52, 2.73, 7.945], [-3.137, 5.472, 7.955], [1.584, 4.547, 7.363], [3.166, 1.825, 7.508], [-1.555, 4.521, 7.445], [-1.471, 2.689, 7.998], [0.023, 5.42, 8.019], [-1.325, 2.57, 9.888], [0.04, 5.406, 9.952], [3.0, 2.012, 10.125], [-1.896, 4.565, 10.46], [2.522, 3.97, 10.284], [0.613, 3.515, 10.416], [5.195, 0.391, 10.441], [0.807, 1.353, 11.725], [-1.4, 2.497, 11.958], [3.118, 0.501, 12.026], [2.688, 3.459, 12.256], [0.474, 3.83, 13.146], [5.323, 0.453, 13.613], [-1.903, 4.544, 13.679], [1.425, 1.623, 14.027], [3.75, 2.163, 14.412], [-0.25, 2.635, 15.346], [2.134, 3.994, 15.195], [-0.186, 5.31, 15.192], [0.544, 0.328, 16.013], [2.164, 2.164, 16.715], [-1.837, 3.496, 16.67], [4.477, 0.804, 16.707], [0.552, 3.978, 17.432], [2.903, 4.432, 18.193], [2.115, 0.341, 18.178], [-0.234, 1.692, 18.189], [3.703, 2.159, 18.9], [-0.995, 3.982, 19.652], [1.331, 5.31, 19.652], [1.32, 2.634, 19.64], [0.553, 0.344, 20.358]]}}], "notes_on_the_results": {"notes": ["in cells 1 and 2 the two interfaces together hold much more N than the semiconductor's formula gives, as the search could add and remove atoms; a real contact with less N to draw on could have another barrier", "the search could add or remove atoms at the chemical potentials given, as if from a reservoir, and the interface energy includes what that gained; had the two crystals been their only source, with pure elements left over or the alloy's proportions shifted, the same cells would give 2.17 J/m², or less if those elements reacted in turn"]}, "run_times": ["structure search with the learned potential PET-MAD, 2 runs (103 to 108 atoms): 455 to 709 s each on 16 vCPUs (AMD EPYC).", "r²SCAN relaxation in our DFT code, 2 runs (103 to 108 atoms): 469 to 503 s each on 16 vCPUs (Intel Xeon).", "r²SCAN single point in our DFT code (103 atoms): 980 s on 16 vCPUs (Intel Xeon).", "r²SCAN single point in our DFT code (108 atoms): 131 s on 16 vCPUs (AMD EPYC)."]}